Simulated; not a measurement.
{"formula": "BaPd4In2Sn", "space_group": "R-3m", "property": "Bader charges", "method": {"name": "r²SCAN, with Bader's analysis of the density", "program": "our DFT code", "known_error": "In our tests on over 100 crystals, our DFT code's and VASP's mean charges of an element differed by 0.01 e in the median, and by about 0.3 e at most, in perchlorates, where our DFT code's match a calculation with all the electrons."}, "notes": ["Sites are numbered by element in the order of the structure's list, and are given only where an element's atoms differ by 0.05 e or more.", "A Bader charge is not an oxidation state: in a salt it's usually smaller, and in an alloy it also counts how the atoms share the space.", "Our own script averages the atoms' charges, and gives any maximum of the density on a bond between two like atoms of a non-metal or metalloid to those atoms.", "Electrons between the atoms, as in an electride, count as an atom's unless the density has a maximum there.", "The values leave out spin–orbit coupling."], "values": {"mean_charges_e": {"Ba": 1.27, "Pd": -0.7, "In": 0.42, "Sn": 0.67}, "charges_of_unlike_sites_e": {"Pd1": -0.51, "Pd2": -0.88}, "mean_basin_volumes_Å3": {"Ba": 28.7, "Pd": 22.3, "In": 21.1, "Sn": 16.6}}, "structure": {"cell": {"a": 4.579, "c": 29.153}, "sites": [["Ba", "3a", 0, 0, 0], ["Pd", "6c", 0, 0, 0.1387], ["Pd", "6c", 0, 0, 0.4095], ["In", "6c", 0, 0, 0.2404], ["Sn", "3b", 0, 0, 0.5]], "relaxed_in": "r²SCAN", "starting_structure": "a calculated one from the Alexandria database"}, "ground_state": {"method": "r²SCAN", "program": "our DFT code", "energy_above_hull_meV_per_atom": 117, "magnetic_order": "none"}, "run_times": {"this_property": ["Our DFT code, r²SCAN single point with Bader charges (8 atoms, 578 k-points): 23 s on 4 vCPUs (AMD EPYC)."]}}